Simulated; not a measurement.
{"formula": "GaVO3", "space_group": "P2_1/m", "property": "altermagnetism and spin splitting", "method": {"name": "r²SCAN+U (U = 1 eV on V)", "program": "dft", "known_error": "Its classing of a given order agreed with a second analysis for all 137 antiferromagnets in our tests, so it is as sure as the calculated order and structure."}, "notes": ["These values belong to the calculated collinear order, which may well not be the real one, and another order would have others.", "The remaining notes are on the crystal's structure and ground state.", "In our tests on oxides, the gap in r²SCAN with a U missed measured ones by 0.5 eV on average, and was about as often too wide as too narrow.", "r²SCAN+U can choose the wrong magnetic order, or give one to a crystal that really has none."], "caution": "The crystal's structure or ground state is in some doubt; see the notes after the results.", "values": {"is_altermagnet": false, "largest_spin_moment_within_a_sphere_μB": 1.55}, "structure": {"cell": {"a": 5.068, "b": 3.118, "c": 7.317, "beta": 100.73}, "sites": [["Ga", "2e", 0.1533, 0.25, 0.1538], ["V", "2e", 0.2748, 0.25, 0.582], ["O", "2e", 0.4662, 0.25, 0.36], ["O", "2e", 0.7881, 0.25, 0.9628], ["O", "2e", 0.966, 0.25, 0.3579]], "relaxed_in": "r²SCAN+U (U = 1 eV on V)", "starting_structure": "a calculated one from the Alexandria database"}, "ground_state": {"method": "r²SCAN+U", "program": "dft", "energy_above_hull_meV_per_atom": 114, "magnetic_order": "antiferromagnetic"}, "notes_on_the_results": {"notes": ["In the calculated order, spins are opposed in all of the V–V pairs at 3.12 Å and in half at 3.18 Å. The real crystal's pattern can be another.", "It isn't an altermagnet, since a translation takes one spin's atoms to the other's, which makes the two spins' bands the same at every k-point. None of the orders that were searched is one.", "The remaining notes are on the crystal's structure and ground state.", "The crystal lies 114 meV per atom above another structure of this formula, one from our own calculations in space group C2/c."]}}